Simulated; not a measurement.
{"formula": "MgScSe2", "space_group": "R-3m", "property": "relaxed structure and formation energy", "method": {"name": "r²SCAN", "program": "dft", "known_error": "On compounds other than oxides and halides in our tests, it missed measured formation enthalpies by 0.06 eV per atom and volumes by 1.6% on average. Its competing phases and elements may have used any of our builds. Put on one zero, their energies agreed within 0.13 meV per atom in nine of ten, but about one magnetic run in fifty ended in another state."}, "notes": ["A learned potential took the relaxation's first steps, and DFT finished it. No distortion of lower symmetry was looked for, except any that an order of spins or orbitals brings, so the crystal may be unstable against one.", "The hull is built from a list of measured and predicted phases of these elements, in the same method. Most of those were relaxed by a learned potential and then loosely by DFT, which in a few left the potential's cell as it was.", "In our tests the cohesive energies of 22 transition metals missed by 0.4 eV per atom on average, and a compound carries its elements' errors in proportion.", "The states at the Fermi level are averaged over about 0.1 eV.", "Our list of phases has no other structure of this formula, so none was compared."], "values": {"formation_energy_eV_per_atom": -1.562, "energy_above_hull_meV_per_atom": 95, "cohesive_energy_eV_per_atom": 4.26, "band_gap_eV": 0.0, "states_at_fermi_level_per_eV_per_atom": 0.52, "unenhanced_sommerfeld_coefficient_mJ_per_K2_per_mol_of_atoms": 1.23, "density_g_per_cm3": 4.61, "volume_Å3_per_atom": 20.47, "magnetic_order": "none", "dimensions_of_bonding": 3, "is_polar": false, "nearest_neighbours_Å": {"Mg–Se": 2.71, "Sc–Se": 2.76}, "neighbours": {"Mg": "6 Se at 2.71 Å [MgSe₆ octahedron]", "Sc": "6 Se at 2.76 Å [ScSe₆ octahedron]", "Se": "3 Mg at 2.71 Å and 3 Sc at 2.76 Å"}, "shortest_distances_of_other_pairs_Å": {"Mg–Mg": 3.81, "Sc–Sc": 3.81, "Mg–Sc": 3.93}, "lowest_mixture_of_other_formulas": [{"formula": "Sc5Se6", "space_group": "C2/m", "share_of_atoms": 0.55, "formation_energy_eV_per_atom": -1.941, "structure_is_from": "Alexandria"}, {"formula": "MgSe", "space_group": "P6_3mc", "share_of_atoms": 0.4, "formation_energy_eV_per_atom": -1.473, "structure_is_from": "the Materials Project"}, {"formula": "Mg", "share_of_atoms": 0.05}], "energy_above_that_mixture_meV_per_atom": 95}, "structure": {"cell": {"a": 3.809, "c": 19.557}, "sites": [["Mg", "3a", 0, 0, 0], ["Sc", "3b", 0, 0, 0.5], ["Se", "6c", 0, 0, 0.252]], "relaxed_in": "r²SCAN", "before_relaxation": {"source": "a calculated one from the Alexandria database", "space_group": "R-3m", "cell": {"a": 3.813, "c": 19.818}, "sites": [["Mg", "3a", 0, 0, 0], ["Sc", "3b", 0, 0, 0.5], ["Se", "6c", 0, 0, 0.2517]]}}, "notes_on_the_results": {"notes": ["Through its 6 Se, Mg shares edges with 6 Mg and 6 Sc, and corners with 6 Sc. Through its 6 Se, Sc shares edges with 6 Mg and 6 Sc, and corners with 6 Mg.", "The formation energy is relative to hcp Mg, hcp Sc (ferromagnetic in r²SCAN, unlike the real metal; the moments lower that metal by about 40 meV per Sc atom) and trigonal Se.", "The MgSe in the mixture lies 11 meV per atom below a measured form, which is in space group Fm-3m (COD 9008673).", "Weak moments appear on a coarse mesh of k-points, but not on the finest."]}, "run_times": {"relaxation_and_ground_state": ["The learned potential PET-MAD, first guess at the structure, which DFT may not use (4 atoms): 8 s on 4 vCPUs (Intel Xeon).", "r²SCAN single point, 8 runs: from 6 s (4 atoms, 400 k-points, light settings) to 27 s (8 atoms, 200 k-points, spin-polarised, light settings) on 4 vCPUs (Intel Xeon), summing to 1.8 min.", "r²SCAN relaxation (4 atoms, 500 k-points, spin-polarised, 5 steps): 25 s on 4 vCPUs (Intel Xeon).", "r²SCAN relaxation, 2 runs (4 atoms, 2,916 k-points, spin-polarised, 5 steps): 20 to 31 s each on 16 vCPUs (Intel Xeon).", "r²SCAN single point with band energies (4 atoms, 500 k-points, bands at 300 k-points): 12 s on 4 vCPUs (Intel Xeon).", "Together these used 24 vCPU-minutes."]}}